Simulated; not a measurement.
{"defect": "interstitial H", "place": "5.6 Å into the amorphous Y₂O₃ from interface 2, amorphous Y₂O₃ over amorphous SiO₂", "stack": "amorphous Y₂O₃ on amorphous SiO₂", "series": ["interstitial H in a stack of amorphous Y₂O₃ on amorphous SiO₂, by its depth at interface 1, amorphous Y₂O₃ under amorphous SiO₂"], "model": "The clean cell has 205 atoms and is 11.0 × 11.0 Å in the plane. It repeats 12 Å of amorphous Y₂O₃ and 13 Å of amorphous SiO₂, with no vacuum. The periodic stack has 12 Å of amorphous Y₂O₃ and 13 Å of amorphous SiO₂, with two abrupt interfaces and no hydrogen. Both glasses were melted and quenched together, with walls to keep their cations from mixing, on the learned potential NEP89, and then annealed on the learned potential PET-MAD, while a restraint kept the layers from polarising along the normal. This one was chosen from 8 that r²SCAN relaxed, by their energies, gaps, built-in fields and odd coordinations. r²SCAN aged it by keeping whichever of 770 local disturbances lowered it, and relaxed its atoms and its period at a fixed area. The disorder of so small a cell leaves a built-in field of about 0.5 V/nm in the amorphous Y₂O₃, in r²SCAN. It is one model of many possible local structures.", "method": "Plane-wave PAW DFT in our DFT code, with waves that fade out about a cutoff of 510 eV and end at 561, the one k-point (¼, ¼, ¼) and 0.01 eV of Gaussian smearing. The meta-GGA r²SCAN and the screened hybrid HSE06 each relaxed all the atoms, at a fixed lattice. The learned potential PET-MAD, which knows no charge, relaxed 68 starts near this site and proposed 24 forms. Rough neutral single points, and then the relaxed states' orbitals, suggested which charges could be stable with the Fermi level between about -1.6 and 5.8 eV on HSE06's scale below. No charge past ±4 was tried, nor past ±2 in a cell that differs from the clean one only by an O atom or an added H. r²SCAN relaxed the likeliest forms, and some that were built by rule, with the charge +2, +1, 0, −1 or −2. In each charge that it held, it also relaxed any new form among the lowest two that another learned potential found from those forms and 32 or more distortions. That search had two rounds, whose starts and forms are counted together, repeats included. The second had more and other distortions, and handed up to twice as many forms to r²SCAN. HSE06 relaxed the lowest of them and further starts, with the charge +1, 0, −1 or −2. Each charge's lowest state was then solved again, in every functional, with a free spin and a search for lower electronic states. A charge counts only if it stays at the defect. Its periodic images are removed by this study's own solution of Komsa and Pasquarello's model, with a Gaussian charge and a fitted dipole between layers of calculated permittivity, lined up at the far atoms. As a check, HSE06 relaxed each state again in a cell of twice the area, without that search. A layer's band edges are calculated apart, in the same functional on a k-mesh, and lined up by the potential at its inner atoms. They are the bulk material's, and lack a thin layer's confinement, though a monolayer's are those of the lone sheet. A crystal's have r²SCAN's shift from spin–orbit coupling, which nothing else has, and a glass's lie in the tails of its bands. No energy has vibrations or temperature.", "known_errors": "Against 10 measured levels of dangling bonds at Si and SiC under SiO₂, HSE06 was 0.58 eV off on average (28% of the gap). That failed our check, as it did no better between like cases than predicting no change. On Si its +1/0 levels were on average 0.31 eV too low (28%), and its 0/−1 levels 0.13 eV too high (12%). On SiC those of a C adatom over a second-layer C, which may not be the measured centre, were 2.01 eV too high (62%). Against 46 measured levels of main-group defects in bulk crystals, placed in the middle of such stacks' channels, HSE06 gave a value for 43, and was 0.13 eV off on average (7% of the gap). That missed our marks, but beat predicting no change between like cases. Against 24 measured levels of transition metals placed likewise, HSE06 was 0.18 eV off on average (13% of the gap). That passed our check. Against 9 measured levels in insulators, which are less surely assigned, HSE06 gave a value for 7, and was 0.54 eV off on average (8% of the insulator's calculated gap), mostly too low. That missed our marks, but beat predicting no change between like cases. Against 36 measured valence offsets at insulators, HSE06 was 0.73 eV off on average (36% of their size), mostly too low. That missed our marks, but beat predicting no change between like cases. HSE06's isotropic hyperfine couplings were a median of 22% from 9 measured ones. That missed our marks, but beat predicting no change between like cases. A 4×4 k-mesh moved r²SCAN's formation energies of seven defects by up to 0.03 eV (about 1%) in a stack on Si that is 12 Å wide, and a Si vacancy's by 0.18 eV (about 5%) in one of 11 Å. The search for forms had one round unless the method says two, and it can miss a lower one, above all in a glass. After one round, a harder search put some charge over 0.1 eV lower in r²SCAN in 18 of 70 random defects, by 0.55 eV on average (19% of those formation energies) and up to 1.3. After two, a third round did so in 8 of 50 others, by 0.47 eV on average (23% of those formation energies) and up to 1.0. A state with fewer than two unpaired electrons had our DFT code's light search for lower electronic states, and its standard one lowered none of 180 such states. In 139 defects, VASP's r²SCAN levels on the same structures differed by 0.02 eV on average (0.8% of the first layer's HSE06 gap).", "notes": ["In HSE06's charge 0 the H is no atom or hydride, but still a proton on an anion, and each electron beyond charge +1 lies on the stack's own atoms beside it.", "A level within about 1 eV of an edge of amorphous Y₂O₃ may be that of a carrier which the glass traps by itself, beside the defect.", "In charge −1 it lies 4.8 Å into the amorphous Y₂O₃ from interface 1, amorphous Y₂O₃ under amorphous SiO₂.", "In charge −2 it lies 4.3 Å into the amorphous Y₂O₃ from interface 1, amorphous Y₂O₃ under amorphous SiO₂.", "At a level outside the gap of amorphous Y₂O₃, one of the two charges would in time give its carrier to those bands. It stays at the defect here, since this thin cell's gap is wider or its own atoms hold it."], "conventions": "Edges, levels and orbitals count from each functional's own valence edge of amorphous Y₂O₃, where that layer comes nearest to the defect. A formation energy has the Fermi level there, and exchanges atoms with H₂ molecules. Atoms keep their numbers in the clean stack. The near atoms' places count from the defect's centre, with z across the layers. Each is at its periodic image nearest that, so a bond may cross the cell's edge. An IAO charge is an atom's charge in our DFT code's intrinsic atomic orbitals. A distortion includes any shift of whole layers against each other, which so small a cell can exaggerate.", "band_edges_eV": {"HSE06": {"amorphous Y₂O₃": {"valence": 0.0, "conduction": 5.15}, "amorphous SiO₂": {"valence": -1.67, "conduction": 5.8}}, "HISS": {"amorphous Y₂O₃": {"valence": 0.0, "conduction": 5.89}, "amorphous SiO₂": {"valence": -1.91, "conduction": 6.63}}, "TASK": {"amorphous Y₂O₃": {"valence": 0.0, "conduction": 5.53}, "amorphous SiO₂": {"valence": -1.77, "conduction": 6.73}}, "r²SCAN": {"amorphous Y₂O₃": {"valence": 0.0, "conduction": 4.19}, "amorphous SiO₂": {"valence": -1.51, "conduction": 4.85}}}, "lowest held charges as the Fermi level rises through the gap of amorphous Y₂O₃": {"HSE06": ["+1", "−1"], "HISS": ["+1", "−1"], "TASK": ["+1", "−1", "−2"], "r²SCAN": ["+1", "−1"]}, "charge_transition_levels": [{"charges": "+1/0", "eV": {"HSE06": 3.86, "HISS": 4.43, "TASK": 3.39, "r²SCAN": 3.08}, "against amorphous Y₂O₃": {"in the gap": ["HSE06", "HISS", "TASK", "r²SCAN"]}, "in_HSE06": {"both_charges_can_be_the_lowest": false, "mass_weighted_distortion_angstrom_root_u": 5.9, "note": "The two charges differ in their bonds, so the distortion and any relaxation energy include that rebonding, which may have a barrier.", "from the edges of amorphous Y₂O₃, eV": {"over_valence": 3.86, "under_conduction": 1.3}, "from the edges of amorphous SiO₂, eV": {"over_valence": 5.53, "under_conduction": 1.95}, "at the fixed atoms of charge +1": {"vertical_level_eV": 5.19, "relaxation_energy_eV": 1.34}, "at the fixed atoms of charge 0": {"vertical_level_eV": 2.54, "relaxation_energy_eV": 1.31}, "eV in a cell of twice the area": 3.82}}, {"charges": "+1/−1", "eV": {"HSE06": 2.83, "HISS": 3.35, "TASK": 2.14, "r²SCAN": 2.05}, "against amorphous Y₂O₃": {"in the gap": ["HSE06", "HISS", "TASK", "r²SCAN"]}, "in_HSE06": {"both_charges_can_be_the_lowest": true, "mass_weighted_distortion_angstrom_root_u": 9.3, "note": "The two charges differ in their bonds, so the distortion and any relaxation energy include that rebonding, which may have a barrier.", "from the edges of amorphous Y₂O₃, eV": {"over_valence": 2.83, "under_conduction": 2.33}, "from the edges of amorphous SiO₂, eV": {"over_valence": 4.49, "under_conduction": 2.98}, "eV in a cell of twice the area": 2.82}}, {"charges": "0/−1", "eV": {"HSE06": 1.79, "HISS": 2.27, "TASK": 0.89, "r²SCAN": 1.01}, "against amorphous Y₂O₃": {"in the gap": ["HSE06", "HISS", "TASK", "r²SCAN"]}, "in_HSE06": {"both_charges_can_be_the_lowest": false, "note": "The two charges differ in their bonds, so the distortion and any relaxation energy include that rebonding, which may have a barrier.", "from the edges of amorphous Y₂O₃, eV": {"over_valence": 1.79, "under_conduction": 3.36}, "from the edges of amorphous SiO₂, eV": {"over_valence": 3.46, "under_conduction": 4.01}, "at the fixed atoms of charge 0": {"vertical_level_eV": 5.29, "relaxation_energy_eV": 3.49}, "at the fixed atoms of charge −1": {"vertical_level_eV": -0.22, "relaxation_energy_eV": 2.02}, "eV in a cell of twice the area": 1.82}}, {"charges": "−1/−2", "eV": {"HSE06": 5.39, "HISS": 6.07, "TASK": 5.1, "r²SCAN": 4.63}, "against amorphous Y₂O₃": {"over the conduction edge": ["HSE06", "HISS", "r²SCAN"], "in the gap": ["TASK"]}, "in_HSE06": {"both_charges_can_be_the_lowest": true, "mass_weighted_distortion_angstrom_root_u": 7.8, "note": "The two charges differ in their bonds, so the distortion and any relaxation energy include that rebonding, which may have a barrier.", "from the edges of amorphous Y₂O₃, eV": {"over_valence": 5.39, "under_conduction": -0.24}, "from the edges of amorphous SiO₂, eV": {"over_valence": 7.06, "under_conduction": 0.41}, "at the fixed atoms of charge −2": {"vertical_level_eV": 3.23, "relaxation_energy_eV": 2.16}, "eV in a cell of twice the area": 5.46}}], "U = E(q+1) + E(q−1) − 2E(q), in eV, by q": {"0": {"HSE06": -2.06, "HISS": -2.16, "TASK": -2.51, "r²SCAN": -2.06}, "−1": {"HSE06": 3.6, "HISS": 3.8, "TASK": 4.21, "r²SCAN": 3.61}}, "charge_states": [{"charge": "+1", "formation_energy_eV": {"HSE06": -2.77, "HISS": -3.33, "r²SCAN": -1.98}, "in_HSE06": {"net_spin_moment_mu_B": 0, "atoms": [{"atom": "H206", "bonds_angstrom": {"O169": 0.966, "Y27": 2.578}, "bond_angles_degrees": [95.7], "iao_charge": 0.35}], "new_bonds_angstrom": {"Y27–O201": 2.52, "Y27–H206": 2.58, "O169–H206": 0.97}, "largest_move_of_a_host_atom_angstrom": {"within 5 Å": 0.49, "beyond": 0.15}, "included_correction_for_periodic_images_eV": 0.01, "near_atoms_angstrom": {"H206": [0.3, -0.38, -0.5], "O169": [0.63, 0.48, -0.21], "Y24": [-1.01, 2.29, -0.52], "O41": [-1.97, 0.66, -1.67], "O177": [0.98, -2.07, -1.73], "Y22": [0.21, -0.91, 2.77], "Y27": [2.47, -1.67, 0.02], "O141": [-1.79, -2.09, -1.21], "Y28": [2.26, 1.63, 1.21], "O198": [2.31, -0.4, 1.95], "Y23": [-0.77, -0.89, -2.93], "Y40": [2.0, 1.17, -2.15], "O168": [0.89, -2.88, 1.1], "O200": [0.58, 3.14, 0.91], "Y25": [-3.28, -0.66, -0.26], "O158": [3.43, -0.14, -1.16], "O100": [0.57, 2.97, -2.08]}}, "change of HSE06's formation energy in a cell of twice the area, eV": 0.04, "higher_forms_without_the_electronic_search": {"r²SCAN": [{"eV_higher": 0.07, "net_spin_moment_mu_B": 0, "new_bonds_angstrom": {"Y3–O196": 2.65, "Y9–O44": 2.6, "Y15–O144": 2.75, "Y15–H206": 2.36, "Y25–O72": 2.36, "O95–H206": 1.04}, "broken_bonds_angstrom": {"Y9–O72": 3.53, "Y37–O44": 3.61}}, {"eV_higher": 0.16, "net_spin_moment_mu_B": 0, "new_bonds_angstrom": {"Y36–O72": 2.53, "Y36–H206": 2.49, "O149–H206": 0.97}}, {"eV_higher": 0.23, "net_spin_moment_mu_B": 0, "new_bonds_angstrom": {"Y38–H206": 2.41, "O149–H206": 0.98}}, {"eV_higher": 0.45, "net_spin_moment_mu_B": 0, "new_bonds_angstrom": {"Y38–H206": 2.3, "O178–H206": 0.99}}, {"eV_higher": 0.67, "net_spin_moment_mu_B": 0, "new_bonds_angstrom": {"Y5–H206": 2.26, "Y22–H206": 2.37, "O95–H206": 1.01}}]}}, {"charge": "0", "formation_energy_eV": {"HSE06": 1.09, "HISS": 1.11, "r²SCAN": 1.1}, "in_HSE06": {"net_spin_moment_mu_B": 1, "atoms": [{"atom": "H206", "bonds_angstrom": {"O169": 0.989, "Y24": 2.527}, "bond_angles_degrees": [81.8], "iao_charge": 0.28}], "new_bonds_angstrom": {"Y24–H206": 2.53, "Y27–O201": 2.85, "O169–H206": 0.99}, "largest_move_of_a_host_atom_angstrom": {"within 5 Å": 0.23, "beyond": 0.13}, "hirshfeld_spins": {"Y22": 0.21, "Y25": 0.19, "Y24": 0.1, "H206": 0.1}, "hyperfine_couplings_MHz": [{"atom": "O169", "isotope": "O-17", "isotropic": -86.5, "principal_values": [-109.6, -75.1, -74.6]}, {"atom": "Y22", "isotope": "Y-89", "isotropic": -57.5, "principal_values": [-70.5, -51.2, -50.9]}, {"atom": "Y25", "isotope": "Y-89", "isotropic": -47.1, "principal_values": [-56.6, -42.6, -42.1]}, {"atom": "H206", "isotope": "H-1", "isotropic": -10.2, "principal_values": [-29.6, -28.2, 27.2]}], "localised_orbitals": [{"eV": 3.06, "spin": "up", "filling": 1.0, "share_on_the_near_atoms": 0.76, "largest_shares": {"H206": 0.34, "Y25": 0.13, "Y22": 0.12, "O169": 0.06}}, {"eV": 4.99, "spin": "down", "filling": 0.0, "share_on_the_near_atoms": 0.68, "largest_shares": {"H206": 0.26, "Y25": 0.12, "Y22": 0.1, "O169": 0.05}}], "included_correction_for_periodic_images_eV": 0.0, "near_atoms_angstrom": {"H206": [0.0, 0.0, 0.0], "O169": [0.78, 0.42, -0.44], "Y24": [-1.03, 2.26, -0.48], "O41": [-1.96, 0.66, -1.69], "Y27": [2.24, -1.63, -0.11], "Y22": [0.06, -0.84, 2.76], "O198": [2.19, -0.44, 1.89], "Y28": [2.25, 1.6, 1.18], "O141": [-1.8, -2.12, -1.23], "O177": [0.93, -2.25, -1.85], "Y23": [-0.69, -0.9, -2.87], "Y40": [2.04, 1.19, -2.19], "Y25": [-3.17, -0.64, -0.19], "O200": [0.57, 3.11, 0.92], "O168": [0.89, -3.09, 0.98], "O100": [0.58, 2.94, -2.04], "O158": [3.44, -0.15, -1.17]}}, "change of HSE06's formation energy in a cell of twice the area, eV": 0.0, "higher_forms_without_the_electronic_search": {"r²SCAN": [{"eV_higher": 0.71, "net_spin_moment_mu_B": 1, "new_bonds_angstrom": {"Y15–H206": 2.39, "Y24–H206": 2.42, "Y25–H206": 2.37}}, {"eV_higher": 0.83, "net_spin_moment_mu_B": 1, "new_bonds_angstrom": {"Y5–H206": 2.26, "Y22–H206": 2.48, "O95–H206": 1.01}, "broken_bonds_angstrom": {"Y22–O95": 3.09}}]}}, {"charge": "−1", "formation_energy_eV": {"HSE06": 2.88, "HISS": 3.38, "r²SCAN": 2.11}, "in_HSE06": {"net_spin_moment_mu_B": 0, "atoms": [{"atom": "H206", "bonds_angstrom": {"Y25": 2.242, "Y22": 2.349, "Y15": 2.5}, "bond_angles_degrees": [92.8, 105.0, 140.8], "iao_charge": -0.34}], "new_bonds_angstrom": {"Y15–H206": 2.5, "Y22–H206": 2.35, "Y25–H206": 2.24}, "largest_move_of_a_host_atom_angstrom": {"within 5 Å": 0.47, "beyond": 0.13}, "localised_orbitals": [{"eV": 0.22, "spin": "both", "filling": 1.0, "share_on_the_near_atoms": 0.81, "largest_shares": {"H206": 0.36, "O88": 0.12, "O72": 0.11, "O169": 0.07}}], "included_correction_for_periodic_images_eV": 0.02, "near_atoms_angstrom": {"O169": [0.89, 0.54, -0.37], "H206": [-1.52, 0.04, 1.19], "Y24": [-0.94, 2.12, -0.43], "Y27": [2.13, -1.45, -0.2], "O41": [-1.95, 0.63, -1.7], "Y22": [0.15, -0.8, 2.61], "O198": [2.25, -0.42, 1.91], "Y28": [2.26, 1.63, 1.13], "O141": [-1.8, -2.13, -1.21], "O177": [0.91, -2.21, -1.89], "Y23": [-0.69, -0.89, -2.85], "O168": [0.84, -2.86, 1.0], "Y40": [2.01, 1.24, -2.15], "Y25": [-3.16, -0.66, -0.17], "O200": [0.61, 3.16, 0.94], "O100": [0.59, 2.98, -2.03], "O158": [3.51, -0.07, -1.2], "Y15": [-3.11, 1.24, 2.7]}}, "change of HSE06's formation energy in a cell of twice the area, eV": 0.03, "higher_forms_without_the_electronic_search": {"r²SCAN": [{"eV_higher": 0.8, "net_spin_moment_mu_B": 0, "new_bonds_angstrom": {"Y22–H206": 2.14, "Y23–O169": 2.66, "Y24–H206": 2.34, "Y28–H206": 2.33}, "broken_bonds_angstrom": {"Y22–O168": 3.36}}, {"eV_higher": 1.21, "net_spin_moment_mu_B": 0, "new_bonds_angstrom": {"Y5–H206": 2.11, "Y19–H206": 2.02, "Y22–H206": 2.05}}, {"eV_higher": 1.84, "net_spin_moment_mu_B": 0, "new_bonds_angstrom": {"Y2–O176": 2.59, "Y10–O152": 2.72, "Y14–H206": 2.06, "Y23–O169": 2.27, "Y25–O72": 2.72, "Y28–O158": 2.66, "Y28–H206": 2.15, "Y38–H206": 2.37}, "broken_bonds_angstrom": {"Y14–O198": 4.08, "Y22–O168": 3.51, "Y28–O169": 3.24}}, {"eV_higher": 2.03, "net_spin_moment_mu_B": 0, "new_bonds_angstrom": {"Y14–H206": 2.32, "Y16–O149": 2.46, "Y28–H206": 2.46, "Y34–H206": 2.27, "Y38–H206": 2.07}, "broken_bonds_angstrom": {"Y38–O149": 3.73}}, {"eV_higher": 2.12, "net_spin_moment_mu_B": 0, "new_bonds_angstrom": {"Y7–H206": 2.18, "Y18–H206": 2.03, "Y19–O87": 2.39, "Y22–H206": 2.06, "Y25–O88": 2.71, "Y27–O201": 2.68}, "broken_bonds_angstrom": {"Y7–O87": 3.76, "Y18–O171": 3.29, "Y19–O162": 3.19, "Y22–O88": 3.38}}, {"eV_higher": 2.25, "net_spin_moment_mu_B": 0, "new_bonds_angstrom": {"Y5–H206": 1.99, "Y36–H206": 2.03, "Y38–H206": 2.23}}]}}, {"charge": "−2", "formation_energy_eV": {"HSE06": 8.28, "HISS": 9.45, "r²SCAN": 6.74}, "in_HSE06": {"net_spin_moment_mu_B": 1, "atoms": [{"atom": "H206", "bonds_angstrom": {"Y22": 2.107, "Y28": 2.11, "Y36": 2.321, "Y24": 2.462}, "bond_angles_degrees": [95.0, 97.2, 97.2, 107.2, 120.3, 132.2], "iao_charge": -0.26}, {"atom": "Y25", "bonds_angstrom": {"O96": 2.161, "O141": 2.256, "O204": 2.313, "O41": 2.331, "O60": 2.352}, "iao_charge": 1.06, "iao_charge_in_the_clean_stack": 1.21}, {"atom": "Y22", "bonds_angstrom": {"H206": 2.107, "O178": 2.195, "O87": 2.213, "O198": 2.268, "O95": 2.486}, "iao_charge": 1.12, "iao_charge_in_the_clean_stack": 1.27}, {"atom": "O88", "bonds_angstrom": {"Y19": 2.187, "Y2": 2.296, "Y32": 2.313}, "bond_angles_degrees": [93.6, 110.7, 111.9], "iao_charge": -0.84, "iao_charge_in_the_clean_stack": -0.87}, {"atom": "O168", "bonds_angstrom": {"Y10": 2.128, "Y7": 2.188, "Y27": 2.261, "Y32": 2.908}, "bond_angles_degrees": [84.6, 87.5, 101.1, 101.7, 142.9, 154.0], "iao_charge": -0.78, "iao_charge_in_the_clean_stack": -0.8}], "new_bonds_angstrom": {"Y13–O49": 2.74, "Y22–H206": 2.11, "Y24–H206": 2.46, "Y28–H206": 2.11, "Y36–H206": 2.32}, "broken_bonds_angstrom": {"Y22–O88": 3.07, "Y22–O168": 3.27}, "largest_move_of_a_host_atom_angstrom": {"within 5 Å": 0.62, "beyond": 0.22}, "hirshfeld_spins": {"Y25": 0.27, "Y22": 0.23, "Y15": 0.14, "Y24": 0.09}, "hyperfine_couplings_MHz": [{"atom": "Y25", "isotope": "Y-89", "isotropic": -88.1, "principal_values": [-101.6, -81.9, -80.8]}, {"atom": "Y22", "isotope": "Y-89", "isotropic": -49.4, "principal_values": [-61.1, -44.3, -42.7]}, {"atom": "O88", "isotope": "O-17", "isotropic": -26.4, "principal_values": [-32.4, -23.7, -23.3]}, {"atom": "Y15", "isotope": "Y-89", "isotropic": -21.6, "principal_values": [-26.4, -19.5, -18.9]}], "localised_orbitals": [{"eV": 0.68, "spin": "up", "filling": 1.0, "share_on_the_near_atoms": 0.84, "largest_shares": {"H206": 0.38, "O200": 0.13, "O169": 0.1, "O95": 0.09}}, {"eV": 0.72, "spin": "down", "filling": 1.0, "share_on_the_near_atoms": 0.84, "largest_shares": {"H206": 0.39, "O200": 0.13, "O169": 0.09, "O95": 0.08}}, {"eV": 3.77, "spin": "up", "filling": 1.0, "share_on_the_near_atoms": 0.57, "largest_shares": {"Y25": 0.25, "Y22": 0.18, "H206": 0.1, "Y15": 0.09}}], "included_correction_for_periodic_images_eV": 0.07, "near_atoms_angstrom": {"O169": [0.89, 0.47, -0.54], "H206": [0.16, 1.3, 1.71], "Y24": [-0.85, 2.1, -0.39], "Y27": [2.11, -1.49, -0.19], "O41": [-1.95, 0.62, -1.65], "Y22": [0.1, -0.56, 2.69], "Y28": [2.15, 1.62, 1.09], "O198": [2.21, -0.44, 1.88], "Y23": [-0.65, -0.87, -2.8], "O141": [-1.78, -2.12, -1.18], "O177": [0.91, -2.26, -1.92], "Y25": [-3.13, -0.67, -0.1], "Y40": [2.05, 1.21, -2.22], "O168": [0.94, -3.12, 0.84], "O200": [0.69, 3.36, 0.82], "O100": [0.61, 2.93, -2.07], "O158": [3.53, -0.06, -1.15], "Y10": [-0.39, -3.72, -0.71], "O95": [-1.18, 1.36, 3.62], "O88": [-2.44, -2.3, 2.73], "O87": [0.5, -2.61, 3.42], "Y36": [-0.08, 3.27, 2.92], "O60": [-4.42, -0.36, 1.84], "O178": [0.72, -0.17, 4.77], "O96": [-4.69, 0.46, -1.08], "Y32": [-1.03, -4.13, 2.73], "Y7": [2.4, -3.89, 2.27], "O204": [-4.51, -2.5, -0.36], "Y2": [-4.5, -2.86, 1.9], "Y19": [-3.2, -1.85, 4.72]}}, "change of HSE06's formation energy in a cell of twice the area, eV": 0.11}], "charges_tried_and_not_held": {"r²SCAN": {"+2": "a hole lay in the stack's own filled states, wholly or in part"}}, "agreement_of_the_functionals": {"formation_energies_of_one_sign": "4 of 4"}, "run_times": ["r²SCAN relaxation in our DFT code (205 atoms): 38 s on 16 vCPUs (AMD EPYC).", "search of the defect's forms with the learned potential PET-MAD, 2 runs (206 atoms): 285 to 323 s each on 16 vCPUs (AMD EPYC).", "r²SCAN single point with a search for lower states in our DFT code (205 atoms): 169 s on 16 vCPUs (AMD EPYC).", "r²SCAN rough single points on the proposed forms in our DFT code, 4 runs (206 atoms): 106 to 142 s each on 16 vCPUs (AMD EPYC 9755, Intel Xeon 6975P-C).", "r²SCAN relaxation in our DFT code, 31 runs (205 to 206 atoms): 11 to 26 s each on one H100.", "relaxations with a learned potential, and not DFT, 8 runs (206 atoms): 7 to 17 s each on one shared H100.", "r²SCAN single point with a search for lower states in our DFT code, 4 runs (206 atoms): 12 to 13 s each on one H100.", "HSE06 relaxation in our DFT code (205 atoms): 310 s on 16 vCPUs (AMD EPYC).", "HSE06 single point with a search for lower states in our DFT code (205 atoms): 32 s on one H200.", "HSE06 relaxation in our DFT code, 10 runs (206 to 411 atoms): 15 to 79 s each on one H100.", "HSE06 single point with a search for lower states in our DFT code, 9 runs (206 atoms): 30 to 73 s each on one H100.", "HISS single point with a search for lower states in our DFT code, 4 runs (206 atoms): 47 to 50 s each on one H100.", "HISS single point with a search for lower states in our DFT code (205 atoms): 56 s on one H200.", "TASK single point with a search for lower states in our DFT code, 4 runs (206 atoms): 13 s each on one H100.", "TASK single point with a search for lower states in our DFT code (205 atoms): 130 s on 16 vCPUs (AMD EPYC)."]}